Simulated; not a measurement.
{"formula": "C4H9N3O6", "space_group": "P1", "property": "relaxed structure and formation energy", "method": {"name": "r²SCAN+rVV10", "program": "dft", "known_error": "On molecular and organic crystals with hydrogen in our tests, none with a Hubbard U, it put 14 formation energies 0.1 eV per atom below their measured enthalpies, and made volumes 5% too small, on average. Its competing phases and elements may have used any of our builds. Put on one zero, their energies agreed within 0.13 meV per atom in nine of ten, but about one magnetic run in fifty ended in another state."}, "notes": ["The hull is built from a list of measured and predicted phases of these elements, in the same method. Most of those were relaxed by a learned potential and then loosely by DFT, which in a few left the potential's cell as it was.", "The formation energy leaves out zero-point energy, which matters with so much hydrogen, and in our tests those of compounds rich in N–H bonds lay 0.06 to 0.19 eV per atom below their measured enthalpies.", "The cohesive energy is relative to free atoms, and not to free molecules.", "An organic compound can lie far above the hull and still keep, since its bonds change only over high barriers.", "The groups are judged by their atoms' distances, and leave out bonds to metals.", "A label such as C1 counts that element's sites, in the structure's order.", "The formation energy is relative to graphite, H₂ molecules, O₂ molecules and N₂ molecules.", "Our list of phases has no other structure of this formula, so none was compared.", "In a crystal of molecules, the gap in r²SCAN+rVV10 was typically 35 to 45% narrower than by G₀W₀ in our tests."], "structure": {"cell": {"a": 5.327, "b": 8.003, "c": 10.055, "alpha": 98.39, "beta": 103.53, "gamma": 103.52}, "sites": [["C", "1a", 0, 0, 0], ["C", "1a", 0.0212, 0.7098, 0.0608], ["C", "1a", 0.1048, 0.9089, 0.113], ["C", "1a", 0.144, 0.6588, 0.9445], ["C", "1a", 0.5153, 0.5232, 0.6789], ["C", "1a", 0.5347, 0.2332, 0.5625], ["C", "1a", 0.6226, 0.4316, 0.5717], ["C", "1a", 0.6853, 0.1789, 0.6893], ["H", "1a", -0.0103, 0.4928, 0.1549], ["H", "1a", 0.0568, 0.6817, 0.2665], ["H", "1a", 0.0131, 0.9377, 0.1972], ["H", "1a", 0.1119, 0.1954, 0.9014], ["H", "1a", 0.1453, 0.222, 0.4587], ["H", "1a", 0.1676, 0.0344, 0.512], ["H", "1a", 0.1826, 0.2111, 0.6276], ["H", "1a", 0.302, 0.6322, 0.2071], ["H", "1a", 0.3228, 0.9594, 0.155], ["H", "1a", 0.3717, 0.1689, 0.0338], ["H", "1a", 0.3675, 0.5184, 0.8883], ["H", "1a", 0.3389, 0.7143, 0.7216], ["H", "1a", 0.4396, 0.7072, 0.567], ["H", "1a", 0.5545, 0.4619, 0.4692], ["H", "1a", 0.5809, 0.1659, 0.4721], ["H", "1a", 0.6473, 0.0262, 0.8262], ["H", "1a", 0.8422, 0.4767, 0.6065], ["H", "1a", 0.8031, 0.6634, 0.018], ["O", "1a", 0.0254, 0.8144, 0.426], ["O", "1a", 0.0711, 0.3413, 0.3279], ["O", "1a", 0.1095, 0.7213, 0.8404], ["O", "1a", 0.2857, 0.5477, 0.9696], ["O", "1a", 0.5102, 0.4623, 0.7865], ["O", "1a", 0.5358, 0.0691, 0.7407], ["O", "1a", 0.6452, 0.6551, 0.2851], ["O", "1a", 0.6523, 0.8503, 0.4623], ["O", "1a", 0.7326, 0.1094, 0.2819], ["O", "1a", 0.7466, 0.2868, 0.1373], ["O", "1a", 0.7551, 0.9494, 0.9351], ["O", "1a", 0.9317, 0.2353, 0.7304], ["N", "1a", 0.0988, 0.6238, 0.1786], ["N", "1a", 0.1739, 0.1347, 0.9802], ["N", "1a", 0.2394, 0.1708, 0.5398], ["N", "1a", 0.4204, 0.6563, 0.6517], ["N", "1a", 0.7704, 0.7742, 0.3918], ["N", "1a", 0.8478, 0.2447, 0.2487]], "relaxed_in": "r²SCAN+rVV10", "before_relaxation": {"source": "a measured one from the Crystallography Open Database", "space_group": "P1", "cell": {"a": 5.357, "b": 8.232, "c": 10.172, "alpha": 96.88, "beta": 104.47, "gamma": 102.11}, "sites": [["C", "1a", 0, 0, 0], ["C", "1a", 0.0164, 0.715, 0.0585], ["C", "1a", 0.1114, 0.9056, 0.1095], ["C", "1a", 0.1371, 0.6603, 0.9448], ["C", "1a", 0.4903, 0.5187, 0.6759], ["C", "1a", 0.5093, 0.2365, 0.5626], ["C", "1a", 0.5876, 0.4264, 0.5696], ["C", "1a", 0.6637, 0.18, 0.6891], ["H", "1a", 0.0094, 0.517, 0.1492], ["H", "1a", 0.0254, 0.6679, 0.2443], ["H", "1a", 0.0558, 0.9349, 0.1911], ["H", "1a", 0.1097, 0.19, 0.9208], ["H", "1a", 0.1288, 0.2124, 0.4696], ["H", "1a", 0.1714, 0.062, 0.5241], ["H", "1a", 0.1751, 0.2121, 0.6166], ["H", "1a", 0.2608, 0.6437, 0.2061], ["H", "1a", 0.3043, 0.9392, 0.135], ["H", "1a", 0.3311, 0.1566, 0.0272], ["H", "1a", 0.3411, 0.5294, 0.9109], ["H", "1a", 0.3559, 0.7092, 0.7096], ["H", "1a", 0.4283, 0.6934, 0.5772], ["H", "1a", 0.5128, 0.4526, 0.4798], ["H", "1a", 0.5511, 0.1832, 0.4821], ["H", "1a", 0.6212, 0.0479, 0.8062], ["H", "1a", 0.7799, 0.4649, 0.5926], ["H", "1a", 0.8223, 0.6853, 0.0204], ["O", "1a", 0.0184, 0.8287, 0.4247], ["O", "1a", 0.0426, 0.3447, 0.3228], ["O", "1a", 0.1109, 0.7246, 0.8435], ["O", "1a", 0.2627, 0.5435, 0.9694], ["O", "1a", 0.4784, 0.4573, 0.7817], ["O", "1a", 0.5237, 0.0749, 0.741], ["O", "1a", 0.6462, 0.6814, 0.2893], ["O", "1a", 0.6491, 0.8584, 0.4631], ["O", "1a", 0.7193, 0.131, 0.2805], ["O", "1a", 0.7354, 0.2993, 0.1337], ["O", "1a", 0.7571, 0.9548, 0.9355], ["O", "1a", 0.9074, 0.2339, 0.729], ["N", "1a", 0.0848, 0.6271, 0.1762], ["N", "1a", 0.166, 0.1305, 0.9804], ["N", "1a", 0.2165, 0.1745, 0.541], ["N", "1a", 0.4164, 0.656, 0.6515], ["N", "1a", 0.7651, 0.7917, 0.3939], ["N", "1a", 0.8289, 0.2572, 0.2442]]}}, "values": {"formation_energy_eV_per_atom": -0.57, "energy_above_hull_meV_per_atom": 282, "cohesive_energy_eV_per_atom": 4.36, "band_gap_eV": 4.08, "gap_is_direct": false, "least_direct_gap_eV": 4.09, "density_g_per_cm3": 1.64, "volume_Å3_per_atom": 9.0, "magnetic_order": "none", "covalent_groups_of_non_metals_per_formula_unit": {"C4H9N2O3": 1, "NO3": 1}, "dimensions_of_bonding": 0, "is_polar": true, "nearest_neighbours_Å": {"H–N": 1.01, "H–O": 1.03, "C–H": 1.09, "C–O": 1.22, "O–N": 1.24}, "neighbours": {"C1 and C5": "1 O at 1.25 Å, 1 N at 1.32 Å (O–C–N 124°) and 1 C at 1.51 Å", "C2 and C6": "1 H at 1.09 to 1.10 Å, 1 N at 1.48 to 1.49 Å and 2 C at 1.52 to 1.53 Å", "C3 and C7": "2 H at 1.09 Å (109° apart) and 2 C at 1.51 to 1.53 Å (C–C–C 109 to 112°)", "C4 and C8": "2 O at 1.22 to 1.31 Å (126° apart) and 1 C at 1.52 Å", "H1, H2, H4, H5, H7, H8, H10 and H12": "1 N at 1.02 to 1.04 Å, facing 1 O at 1.76 to 1.96 Å (N–H···O 155 to 171°)", "H3, H9, H14, H15, H17 and H18": "1 C at 1.09 to 1.10 Å", "H6": "1 N at 1.04 Å, facing 1 O at 1.75 Å (N–H···O 167°)", "H11": "1 O at 1.03 Å, facing 1 O at 1.49 Å (O–H···O 171°)", "H13": "1 N at 1.01 Å, facing 1 O at 2.00 Å (N–H···O 153°)", "H16": "2 O at 1.07 and 1.40 Å (171° apart)", "O1, O2, O7, O8, O9 and O10": "1 N at 1.24 to 1.27 Å", "O3, O5 and O12": "1 C at 1.22 to 1.25 Å", "O4 and O6": "1 H at 1.03 to 1.07 Å and 1 C at 1.29 to 1.31 Å", "O11": "1 C at 1.25 Å and 1 H at 1.40 Å", "N1 and N3": "3 H at 1.03 to 1.04 Å and 1 C at 1.48 to 1.49 Å", "N2 and N4": "2 H at 1.01 to 1.02 Å (120° apart) and 1 C at 1.32 Å", "N5 and N6": "3 O at 1.24 to 1.27 Å"}, "lowest_mixture_of_other_formulas": [{"formula": "NH4HCO3", "space_group": "Pccn", "share_of_atoms": 0.682, "formation_energy_eV_per_atom": -0.965, "structure_is_from": "the Materials Project"}, {"formula": "C3H3O3N3", "space_group": "C2/c", "share_of_atoms": 0.273, "formation_energy_eV_per_atom": -0.711, "structure_is_from": "the Materials Project"}, {"formula": "C", "share_of_atoms": 0.045}], "energy_above_that_mixture_meV_per_atom": 282}, "measured": ["Measured at an unlisted temperature: a = 5.357 Å, b = 8.232 Å, c = 10.172 Å, α = 96.88°, β = 104.47° and γ = 102.11° (Acta Crystallographica E, 2005; COD 2206130). The relaxed volume is 5.2% smaller. In the measured cell, the relaxed fractional coordinates put every atom but H within 0.18 Å of its measured place, and every H within 0.34 Å. A measured place of H is often rough, above all where it was found with X-rays, which hardly see H and put it too near the atom that it is bonded to.", "Measured: volume 9.49 Å³/atom (293 K, diffraction)."], "notes_on_the_results": {"notes": ["DFT reaches this structure both by itself and after a learned potential has taken the relaxation's first steps. No distortion of lower symmetry was looked for, except any that an order of spins or orbitals brings, so the crystal may be unstable against one.", "Its volume ends 5% smaller than in the measured structure from which it began. The calculation leaves out thermal and zero-point expansion.", "The strongest bonds, judged by their lengths, form separate C₈H₁₈O₆N₄ and NO₃ groups, and the shortest contact between those is H–O at 1.49 Å. That joins two of one kind of part, and not parts of different kinds. Between atoms other than H it is O–O at 2.52 Å.", "The relaxed crystal is itself among the listed phases, and the Materials Project or the COD lists a sample in its space group.", "No moments survive from a start with parallel spins.", "The band gap is indirect, from Γ to the zone-boundary point k = (0, 0.5, −0.5). The least direct gap lies at the zone-boundary point k = (0, 0.5, −0.5). Here k is in the reciprocal axes of the conventional cell."]}, "run_times": {"relaxation_and_ground_state": ["The learned potential PET-MAD, first guess at the structure, which DFT may not use (44 atoms): 52 s on 4 vCPUs (AMD EPYC).", "r²SCAN+rVV10 single point, 2 runs (44 atoms, 24 k-points, spin-polarised): 15 to 16 s each on 16 vCPUs (AMD EPYC).", "r²SCAN+rVV10 relaxation, 4 runs (44 atoms): from 13 s (16 k-points, 6 steps) to 38 s (24 k-points, 13 steps) on 16 vCPUs (AMD EPYC), summing to 1.8 min.", "r²SCAN+rVV10 single point with band energies, 2 runs (44 atoms, 24 k-points): 20 s (bands at 55 k-points) and 35 s (bands at 113 k-points) on 16 vCPUs (AMD EPYC).", "Together these used 55 vCPU-minutes."]}}